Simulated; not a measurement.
{"formula": "KCaAl2F9", "space_group": "C222_1", "property": "relaxed structure and formation energy", "method": {"name": "r²SCAN", "program": "dft", "known_error": "On oxides and halides in our tests, it missed measured formation enthalpies by 0.07 eV per atom and volumes by 1% on average. Its competing phases and elements may have used any of our builds. Put on one zero, their energies agreed within 0.13 meV per atom in nine of ten, but about one magnetic run in fifty ended in another state."}, "notes": ["The hull is built from a list of measured and predicted phases of these elements, in the same method. Most of those were relaxed by a learned potential and then loosely by DFT, which in a few left the potential's cell as it was.", "A label such as K1 counts that element's sites, in the structure's order.", "The formation energy is relative to bcc K, fcc Ca, fcc Al and F₂ molecules.", "Our list of phases has no other structure of this formula, so none was compared.", "The gap of a halide in r²SCAN is typically 25 to 35% too narrow, by our tests."], "structure": {"cell": {"a": 7.14, "b": 12.266, "c": 22.542}, "sites": [["K", "4b", 0, 0.0104, 0.25], ["K", "8c", 0.0179, 0.0242, 0.9166], ["Ca", "4a", 0.5186, 0, 0], ["Ca", "8c", 0.2445, 0.257, 0.6667], ["Al", "8c", -0.0041, 0.4908, 0.33], ["Al", "8c", 0.2277, 0.2486, 0.4967], ["Al", "8c", 0.2429, 0.2399, 0.3365], ["F", "4b", 0, 0.5189, 0.25], ["F", "8c", 0.0064, 0.4606, 0.0934], ["F", "8c", 0.0228, 0.2704, 0.0117], ["F", "8c", 0.0366, 0.1655, 0.3546], ["F", "8c", 0.0547, 0.1793, 0.8223], ["F", "8c", 0.0921, 0.3552, 0.3177], ["F", "8c", 0.0999, 0.3749, 0.848], ["F", "8c", 0.1842, 0.2202, 0.5731], ["F", "8c", 0.2215, 0.1988, 0.2608], ["F", "8c", 0.2224, 0.4489, 0.6646], ["F", "8c", 0.2156, 0.1066, 0.4802], ["F", "8c", 0.2315, 0.4325, 0.1785], ["F", "8c", 0.2348, 0.2232, 0.9164], ["F", "8c", 0.2494, 0.1087, 0.0097]], "relaxed_in": "r²SCAN", "before_relaxation": {"source": "a measured one from the Crystallography Open Database", "space_group": "C222_1", "cell": {"a": 7.152, "b": 12.343, "c": 22.679}, "sites": [["K", "4b", 0, 0.0094, 0.25], ["K", "8c", 0.0143, 0.0218, 0.9167], ["Ca", "4a", 0.5201, 0, 0], ["Ca", "8c", 0.2417, 0.2557, 0.6666], ["Al", "8c", 0.0009, 0.492, 0.3299], ["Al", "8c", 0.2304, 0.2481, 0.4968], ["Al", "8c", 0.2428, 0.2398, 0.3364], ["F", "4b", 0, 0.5132, 0.25], ["F", "8c", 0.0124, 0.4711, 0.0942], ["F", "8c", 0.018, 0.2682, 0.0117], ["F", "8c", 0.0402, 0.166, 0.3534], ["F", "8c", 0.054, 0.1805, 0.8231], ["F", "8c", 0.097, 0.3579, 0.3216], ["F", "8c", 0.1017, 0.3738, 0.8439], ["F", "8c", 0.1866, 0.2249, 0.5727], ["F", "8c", 0.2152, 0.2092, 0.2606], ["F", "8c", 0.2204, 0.4461, 0.6659], ["F", "8c", 0.2208, 0.1086, 0.4819], ["F", "8c", 0.2275, 0.4325, 0.1798], ["F", "8c", 0.2326, 0.2287, 0.9169], ["F", "8c", 0.2464, 0.1098, 0.0074]]}}, "values": {"formation_energy_eV_per_atom": -3.863, "energy_above_hull_meV_per_atom": 0, "cohesive_energy_eV_per_atom": 5.25, "band_gap_eV": 8.35, "gap_is_direct": true, "least_direct_gap_eV": 8.35, "density_g_per_cm3": 3.07, "volume_Å3_per_atom": 12.66, "magnetic_order": "none", "dimensions_of_bonding": 3, "is_polar": false, "nearest_neighbours_Å": {"Al–F": 1.77, "Ca–F": 2.16, "K–F": 2.68}, "neighbours": {"K1 and K2": "10 F at 2.68 to 3.04 Å [more F from 3.50 Å]", "Ca1 and Ca2": "8 F (6 at 2.16 to 2.36 and 2 at 2.83 to 2.87 Å)", "Al1, Al2 and Al3": "6 F at 1.77 to 1.86 Å [AlF₆ octahedron, angles 87 to 95°]", "F1": "2 Al at 1.84 Å (158° apart)", "F2": "1 Al at 1.77 Å and 1 Ca at 2.16 Å", "F3, F6 and F7": "2 Al at 1.82 to 1.83 Å (153 to 157° apart) and 1 Ca at 2.83 to 2.87 Å", "F4, F5, F10, F11 and F14": "1 Al at 1.78 Å, 1 Ca at 2.34 to 2.36 Å and 2 K at 2.72 to 3.04 Å", "F8 and F9": "1 Al at 1.79 Å, 1 Ca at 2.20 Å and 1 K at 2.81 Å", "F12": "1 Al at 1.78 Å, 1 Ca at 2.35 Å and 2 K at 2.68 and 3.01 Å", "F13": "2 Al at 1.86 Å (152° apart) and 1 K at 2.89 Å"}, "shortest_distances_of_other_pairs_Å": {"Ca–Al": 3.53, "Al–Al": 3.55, "K–K": 3.78, "K–Al": 3.79, "K–Ca": 3.87}, "lowest_mixture_of_other_formulas": [{"formula": "KAlF4", "space_group": "P2_1/m", "share_of_atoms": 0.462, "formation_energy_eV_per_atom": -3.653, "structure_is_from": "the Materials Project"}, {"formula": "AlF3", "space_group": "R-3c", "share_of_atoms": 0.308, "formation_energy_eV_per_atom": -3.87, "structure_is_from": "the Materials Project"}, {"formula": "CaF2", "space_group": "Fm-3m", "share_of_atoms": 0.231, "formation_energy_eV_per_atom": -4.245, "structure_is_from": "the Materials Project"}], "energy_above_that_mixture_meV_per_atom": -7}, "measured": ["Measured at an unlisted temperature: a = 7.152 Å, b = 12.343 Å and c = 22.679 Å (European Journal of Solid State Inorganic Chemistry 30, 415, 1993; COD 1000103). The relaxed volume is 1.4% smaller. In the measured cell, the relaxed fractional coordinates put every atom within 0.14 Å of its measured place.", "Measured: volume 12.83 Å³/atom (diffraction)."], "notes_on_the_results": {"notes": ["DFT reaches this structure both by itself and after a learned potential has taken the relaxation's first steps. No distortion of lower symmetry was looked for, except any that an order of spins or orbitals brings, so the crystal may be unstable against one.", "Through its 8 F, each Ca shares edges with 4 Al, and corners with 2 Al. Through its 6 F, each Al shares edges with 2 Ca, and corners with 1 Ca and 3 Al (Al–F–Al 152 to 158°). That count leaves out K.", "The relaxed crystal is itself among the listed phases, one from the Materials Project, and the Materials Project or the COD lists a sample in its space group.", "No moments survive from a start with parallel spins.", "The band gap is direct, at Γ."]}, "run_times": {"relaxation_and_ground_state": ["The learned potential PET-MAD, first guess at the structure, which DFT may not use (78 atoms): 23 s on 4 vCPUs (AMD EPYC).", "r²SCAN single point (78 atoms, 12 k-points, spin-polarised): 87 s on 4 vCPUs (Intel Xeon 6975P-C).", "r²SCAN single point, 2 runs (78 atoms): 28 s (12 k-points, spin-polarised) and 56 s (42 k-points) on 16 vCPUs (AMD EPYC).", "r²SCAN relaxation, 2 runs (78 atoms): 20 s (9 k-points, 5 steps) and 28 s (12 k-points, 4 steps) on 16 vCPUs (AMD EPYC).", "r²SCAN single point with band energies (78 atoms, 12 k-points, bands at 37 k-points): 86 s on 16 vCPUs (AMD EPYC).", "r²SCAN single point with band energies (78 atoms, 12 k-points, bands at 4 k-points): 76 s on 4 vCPUs (Intel Xeon 6975P-C).", "Together these used 71 vCPU-minutes."]}}